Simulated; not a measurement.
{"formula": "NaBeB3O6", "space_group": "Pna2_1", "property": "elastic stiffness", "method": {"name": "r²SCAN, from the stresses under strains of about 1% with the atoms relaxed, at 0 K", "program": "dft", "known_error": "In our tests of r²SCAN on semiconductors and insulators without moments, the bulk modulus was typically 6% from the measured one (167 crystals), and the shear modulus 4%, mostly too high (57)."}, "notes": ["The constants are the independent ones, in Voigt's notation, with x along a and y in the plane of a and b.", "The first three moduli are a polycrystal's, as Hill's means of Reuss's and Voigt's bounds, and they give the sound speeds and the Debye temperature. The hydrostatic bulk modulus is a single crystal's, in the limit of zero pressure. The minimum conductivity is Cahill's estimate of what vibrations alone would carry in the same solid fully disordered, at high temperature, and isn't the crystal's.", "An elastically stable crystal can still have unstable vibrations.", "The remaining notes are on the crystal's structure and ground state.", "The gap in r²SCAN is typically 20 to 30% too narrow, by our tests."], "caution": "Some of these results are doubtful; see the notes after them.", "structure": {"cell": {"a": 9.2, "b": 11.881, "c": 4.335}, "sites": [["Na", "4a", 0.1744, 0.1121, 0], ["Be", "4a", 0.0911, 0.5436, 0.0622], ["B", "4a", 0.0683, 0.7574, 0.1091], ["B", "4a", 0.083, 0.3356, 0.2274], ["B", "4a", 0.2222, 0.8976, 0.3869], ["O", "4a", 0.029, 0.2392, 0.3617], ["O", "4a", 0.0382, 0.4409, 0.2978], ["O", "4a", 0.1039, 0.8651, 0.2105], ["O", "4a", 0.1134, 0.6612, 0.2321], ["O", "4a", 0.1948, 0.3131, 0.0238], ["O", "4a", 0.2442, 0.506, 0.9164]], "relaxed_in": "r²SCAN", "starting_structure": "a measured one from the Crystallography Open Database"}, "values": {"bulk_modulus_GPa": 28.7, "shear_modulus_GPa": 17.6, "young_modulus_GPa": 43.7, "poisson_ratio": 0.25, "elastically_stable": true, "elastic_constants_GPa": {"C11": 45.2, "C12": 19.1, "C13": 33.8, "C22": 69.0, "C23": 2.6, "C33": 42.5, "C44": 16.9, "C55": 45.7, "C66": 19.7}, "density_g_per_cm3": 2.25, "hydrostatic_bulk_modulus_GPa": 27.6, "bulk_modulus_bounds_GPa": [27.6, 29.7], "shear_modulus_bounds_GPa": [11.9, 23.2], "universal_anisotropy_index": 4.8, "bulk_over_shear_modulus": 1.63, "young_moduli_along_x_y_z_GPa": [14.1, 53.0, 15.0], "linear_compressibilities_along_x_y_z_per_TPa": [-1.95, 14.1, 24.2], "longitudinal_sound_speed_km_per_s": 4.81, "transverse_sound_speed_km_per_s": 2.79, "mean_sound_speed_km_per_s": 3.1, "debye_temperature_K": 418, "minimum_lattice_thermal_conductivity_W_per_m_K": 1.2}, "ground_state": {"method": "r²SCAN", "program": "dft", "energy_above_hull_meV_per_atom": 9, "magnetic_order": "none"}, "notes_on_the_results": {"notes": ["The crystal is so anisotropic that its polycrystal's shear modulus, and what follows from that, is only a rough guide."]}, "run_times": {"this_property": ["r²SCAN relaxation in a fixed cell for the elastic constants, 7 runs (44 atoms, 40 k-points): from 19 s (2 steps) to 49 s (7 steps) on 16 vCPUs (AMD EPYC), summing to 4.5 min."]}}